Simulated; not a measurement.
{"film": "amorphous In–Ga–Zn oxide (In:Ga:Zn = 3:2:1)", "defect": "an oxygen vacancy", "method": "Plane-wave PAW DFT in VASP 6.6.1, with the potentials In_d, Ga_d_GW, Zn, O and H, at 450 eV, in a periodic amorphous cell of about 72 metal atoms, made self-consistent at the one k-point (¼, ¼, ¼). Each run begins with a rough one in PBEsol, which in a charged cell gives a BRMIX warning, as it starts from neutral atoms. Every run is a single point at a structure that r²SCAN relaxed in our DFT code, in a cell that a learned potential had quenched. A defect's structure is a minimum from a search about one site. It needn't be the lowest there, nor its charge the stable one. The cell has one defect for about 100 O, and a uniform background cancels any charge. Its O are matched to the perfect film's by the least movement, which also names any vacant site, and a distance from the defect is from the nearest of that site and its H. r²SCAN and LAK are meta-GGAs, and HSE06 is a screened hybrid. A shift is a core electron's binding energy, as XPS sees it, less its element's mean in the perfect cell. An initial-state shift has no hole, and is that of the depth of r²SCAN's 1s level, for the metals too. A shift with the hole comes from the cost in total energy of taking an electron from one atom's O 1s, In 3d, Ga 2p or Zn 2p shell and out of the cell, while the valence electrons relax, without spin, and the atoms and the other core electrons are held. That cost less the 1s level's depth is set against its mean over eight O, or two atoms of that metal, drawn at random from the perfect cell, and the difference is added to the initial-state shift. A defect's cell is aligned with the perfect one on the levels of the half of the atoms that lie furthest from the defect. The atoms described are any hydroxyl's O, the nearest metal to any H on metal and, where electrons are trapped, the nearby metal or pair of metals whose spheres gain most s electrons in r²SCAN. Beside an H, those must also match the metals that hold the electrons in our DFT code. If that leaves no O or no metal, the most changed one is added, which is that within 4 Å whose 1s level the defect moves most, up or down. In, Ga and Zn count as bonded to O within 2.65, 2.35 and 2.5 Å, and to H within 2.45, 2.2 and 2.25, and H to O within 1.3.", "film's_making": "The film is modelled by 8 cubic, periodic and stoichiometric cells of 174 atoms, with no surface and no hydrogen of their own. A learned potential cooled each from a melt, at 10 K/ps from 1,900 to 700 K, at no pressure. r²SCAN relaxed the cells to zero pressure, though a cube keeps a shear stress of about 1 GPa, and aged them: it put a vacancy (neutral, and +2) or a proton at each O, or a hydride beside each metal atom, relaxed, undid that and relaxed again, and kept any form that was over 0.04 eV lower with no O–O or metal–metal bond. A wider search can still find lower ones. A sputtered or ALD film isn't made so, and its structure may differ.", "known_errors": "An initial-state shift can have the wrong sign beside a defect: in our first 450 or so defects, r²SCAN's hole added 0.4 to 1.0 eV at a hydroxyl, and took 0.3 to 1.0 eV from a metal with trapped electrons, 0.2 ± 0.1 from a hydride's metal and 0.1 ± 0.2 from an O beside a vacancy. Beside a charged defect that was alone, with no free carriers, the shifts would be roughly 0.2 eV higher for each positive charge and lower for each negative one, which can be 100% of them, and that isn't added. The few drawn atoms leave the zero of the shifts with a hole unsure by about 0.04 eV, or 8% of a shift of 0.5 eV. In five defects' cells, a cutoff of 600 eV or four k-points moved r²SCAN's shifts by at most 0.01 eV, or 2% of their mean size. Between gases, such shifts were within about 5% of those of PySCF with all electrons, though each metal had only two or three gases. No larger cell was tried, and no second code has repeated a film.", "lab_check": "Against hydroxyls' measured O 1s shifts in eight crystalline hydroxides and oxyhydroxides, r²SCAN's were 14% (0.16 eV) off on average, mostly too small, which passes our bar of 25%. LAK's and HSE06's were 12% off. In amorphous InGaZnO₄, ZnGa₂O₄ and ZnAl₂O₄, seven separations of O 1s from a metal's line, less the same in that metal's own oxide, were 92% (0.23 eV) off in r²SCAN, which misses that bar, though the sources themselves scatter by 0.1 to 0.3 eV. The shifts of metal–metal bonds in GaSe and InSe had the right sign and were 33% too small, but are too few for a test. No shift at a vacancy or a hydride was checked.", "series": "XPS shifts: oxygen vacancies in amorphous In–Ga–Zn oxide (In:Ga:Zn = 3:2:1)", "cell": {"name": "cell 1, site 159", "atoms_with_no_defect": "In36 Ga24 Zn12 O102", "side_Å": 13.07, "film's_density_g/cm³": 6.15}, "charge": "+2", "metals_about_the_vacant_site_in_the_perfect_film": "In4", "atoms_within_4_Å_of_the_defect_or_described_below,_by_their_numbers_in_this_cell,_xyz_in_Å": "the vacant site: 0.00 0.00 0.00; In 33: -0.22 0.82 2.23; O 114: -1.99 0.16 1.37; O 77: -1.28 1.70 -1.37; O 88: 1.05 -0.82 2.19; In 28: -2.48 0.18 -0.73; In 15: 0.87 -2.34 0.81; In 17: 0.49 2.52 -0.90; O 99: -0.07 2.60 1.10; O 152: 2.05 -2.31 -0.93; O 126: -0.37 -3.16 -0.59; O 110: 2.32 2.32 0.00; O 113: -3.02 -1.77 -0.63; O 74: -1.44 -2.65 1.94; O 92: 3.49 -0.33 1.20; Ga 57: 0.63 -3.13 -2.11; Ga 42: 3.69 1.06 -0.03; O 86: 1.60 1.62 3.11; O 79: -0.17 1.20 -3.71; Zn 64: -2.14 -3.28 0.12; Ga 45: 2.68 0.10 2.87; Zn 65: 2.75 -1.06 -2.63; O 128: 1.08 -1.77 -3.39", "atoms": [{"line": "O 1s of atom 99", "is": "the most changed O within 4 Å", "neighbours_(and_how_many_O_each_metal_has)": "In at 2.08 Å (4 O), In at 2.10 Å (6 O), In at 2.11 Å (5 O), In at 2.23 Å (6 O)", "from_the_defect_Å": 2.82, "in_the_perfect_film": "In at 2.06 Å (6 O), In at 2.12 Å (5 O), In at 2.13 Å (6 O), In at 2.18 Å (6 O)", "moved_from_there_Å": 0.06, "initial-state_shift_in_r²SCAN_eV": -0.02, "of_which_the_change_from_the_perfect_film_eV": 0.44, "shift_with_the_hole_eV": {"r²SCAN": 0.01, "LAK": 0.0, "HSE06": 0.04}}, {"line": "In 3d of atom 17", "is": "the most changed metal within 4 Å", "neighbours": "O at 2.01, 2.05, 2.08 and 2.11 Å; nearest metal Ga at 3.21 Å", "from_the_defect_Å": 2.72, "in_the_perfect_film": "O at 2.03, 2.08, 2.12, 2.33 and 2.36 Å; nearest metal In at 3.28 Å", "moved_from_there_Å": 0.39, "initial-state_shift_in_r²SCAN_eV": 0.71, "of_which_the_change_from_the_perfect_film_eV": 0.36, "shift_with_the_hole_eV": {"r²SCAN": 0.68, "LAK": 0.66, "HSE06": 0.74}}], "other_atoms_within_4_Å": {"columns": "the atom (and its neighbours), its distance from the defect in Å, its initial-state shift in r²SCAN, and the change in that from the perfect film, in eV", "rows": ["In 33 (5 O, was 6 O) 2.38 -0.10 -0.07", "O 114 (In3, was In3Zn) 2.42 -0.09 0.07", "O 77 (In3) 2.53 0.12 0.41", "O 88 (In2Ga, was In2Ga2) 2.56 0.29 0.10", "In 28 (5 O, was 6 O) 2.59 0.08 0.20", "In 15 (5 O) 2.63 0.32 0.35", "O 152 (In2GaZn) 3.23 -0.13 0.15", "O 126 (InGaZn) 3.24 -0.32 0.33", "O 110 (In2Ga) 3.28 0.39 0.26", "O 113 (In2Zn) 3.56 -0.53 0.14", "O 74 (In3Zn, was In2Zn) 3.59 0.11 0.07", "O 92 (Ga3) 3.71 0.38 -0.07", "Ga 57 (5 O) 3.82 -0.13 0.06", "Ga 42 (4 O) 3.84 -0.15 0.02", "O 86 (In3Ga) 3.86 0.30 0.21", "O 79 (InGa2, was Ga2) 3.91 -0.20 -0.19", "Zn 64 (4 O) 3.92 -0.57 0.05", "Ga 45 (5 O) 3.93 -0.11 -0.02", "Zn 65 (5 O) 3.95 -0.32 0.04", "O 128 (Ga2Zn2) 3.97 0.49 0.06"]}, "initial-state_shifts_in_r²SCAN_of_the_cell's_101_O": {"mean_change_from_the_perfect_film_of_the_13_within_4_Å_eV": 0.15, "greatest_eV": {"here": 1.16, "at_the_same_sites_in_the_perfect_film": 1.12}, "number_over_+0.8_eV": {"here": 2, "at_the_same_sites_in_the_perfect_film": 1}}, "rough_addition_to_the_shifts_beside_the_defect_if_it_were_alone,_with_no_background_or_free_carriers,_as_a_point_charge_in_the_film's_calculated_static_permittivity_eV": 0.36, "mean_seconds_for_one_hole_on_16_vCPUs,_with_the_last_two_starting_from_r²SCAN's_orbitals": {"the start in PBEsol": 274, "r²SCAN": 500, "LAK": 666, "HSE06": 2998}, "run_times": ["r²SCAN ground state, with core levels and field gradients, in VASP, 2 runs (173 to 174 atoms): 734 to 771 s each on 16 vCPUs (AMD EPYC).", "single points with a core hole in r²SCAN, then LAK, then HSE06, in VASP, 2 runs (173 atoms): 4,115 to 4,764 s each on 16 vCPUs (AMD EPYC, Intel Xeon).", "LAK ground state, with core levels and field gradients, in VASP (173 atoms): 889 s on 16 vCPUs (AMD EPYC).", "HSE06 ground state, with core levels and field gradients, in VASP (173 atoms): 3,306 s on 16 vCPUs (AMD EPYC)."]}